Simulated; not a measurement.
{"formula": "V4O7F5", "space_group": "P1", "property": "piezoelectric response", "method": {"name": "r²SCAN+U (U = 1 eV on V), from the Berry phases and stresses of strained cells, the Born charges and the vibrations at Γ, at 0 K, with those charges from Berry phases, and with the electronic permittivity in HSE06, in its magnetic order", "program": "dft", "known_error": "In our tests of r²SCAN on three crystals like wurtzite, d₃₃ was 2 to 20% from the measured one, and a soft crystal's coefficients, or those whose electrons' and atoms' parts largely cancel, can be much further off; none of those tests was on a magnet."}, "notes": ["Perturbation theory here doesn't take r²SCAN with spin, so the electronic permittivity, on which k² and g rest in part, is HSE06's. In our tests HSE06's electronic permittivity was 5% below the measured one in MnO, and 7 to 25% below PBEsol+U's in four oxides.", "The coefficients are the independent ones of one domain, in Voigt's notation, with x along a and y in the plane of a and b. e is for a held strain, and d for a free crystal. Both change sign in the inverted crystal.", "The remaining notes are on the crystal's structure and ground state.", "r²SCAN+U can choose the wrong magnetic order, or give one to a crystal that really has none.", "A U can give moments to a compound with one d electron that really has none, as it does the metal SrVO₃, and VO₂, whose ions really pair."], "caution": "Some of these results are doubtful; see the notes after them.", "values": {"largest_longitudinal_e_C_per_m2": 2.14, "largest_longitudinal_d_pC_per_N": 26.0, "largest_shear_d_pC_per_N": 42.1, "size_of_hydrostatic_d_pC_per_N": null, "largest_longitudinal_g_mV_m_per_N": 190, "largest_thickness_coupling_k2_percent": 36.1, "largest_shear_thickness_coupling_k2_percent": 32.6, "largest_clamped_film_e31f_C_per_m2": 1.49, "largest_harvesting_figure_GPa": 8.2, "e_C_per_m2": {"e11": 0.32, "e12": -0.07, "e13": -0.24, "e14": 0.07, "e15": -0.73, "e16": -0.39, "e21": -1.11, "e22": 0.48, "e23": 0.46, "e24": -1.34, "e25": 0.79, "e26": 0.48, "e31": -0.59, "e32": -0.52, "e33": -0.76, "e34": -0.19, "e35": 0.48, "e36": 0.01}, "d_pC_per_N": {"d11": 3.0, "d12": 0.4, "d13": -2.7, "d14": 4.3, "d15": -12.4, "d16": -10.2, "d21": -6.7, "d22": 2.2, "d23": 2.4, "d24": -29.7, "d25": 15.7, "d26": 21.8, "d31": -16.4, "d32": 0.4, "d33": -16.5, "d34": 1.9, "d35": 8.5, "d36": -1.6}}, "structure": {"cell": {"a": 5.186, "b": 5.2, "c": 8.892, "alpha": 105.43, "beta": 90.92, "gamma": 119.62}, "sites": [["V", "1a", 0, 0, 0], ["V", "1a", 0.1694, 0.4792, 0.7597], ["V", "1a", 0.4871, 0.9895, 0.4956], ["V", "1a", 0.7583, 0.4908, 0.2599], ["O", "1a", 0.1111, 0.7479, 0.9415], ["O", "1a", 0.1046, 0.7447, 0.3668], ["O", "1a", 0.1527, 0.232, 0.8924], ["O", "1a", 0.6039, 0.7534, 0.4329], ["O", "1a", 0.6355, 0.2365, 0.3873], ["O", "1a", 0.8116, 0.2662, 0.6783], ["O", "1a", 0.8042, 0.2651, 0.1125], ["F", "1a", 0.2792, 0.7938, 0.6567], ["F", "1a", 0.2887, 0.2522, 0.1841], ["F", "1a", 0.3189, 0.2859, 0.609], ["F", "1a", 0.6209, 0.7589, 0.8707], ["F", "1a", 0.7494, 0.7547, 0.1523]], "relaxed_in": "r²SCAN+U (U = 1 eV on V)", "starting_structure": "a calculated one from the Materials Project"}, "ground_state": {"method": "r²SCAN+U", "program": "dft", "energy_above_hull_meV_per_atom": 11, "magnetic_order": "antiferromagnetic"}, "notes_on_the_results": {"notes": ["Elastic constants, with the atoms free and no field: C₁₁ = 61.4, C₁₂ = 3.8, C₁₃ = −20.7, C₂₂ = 148, C₂₃ = 34.6, C₃₃ = 66.1, C₄₄ = 54.1, C₅₅ = 58.1 and C₆₆ = 36.4 GPa, among others.", "The longitudinal e is largest in size along (x, y, z) = (−0.64, 0.54, 0.55), at −2.14 C/m². Of that, +0.05 comes from the electrons with the atoms held, and −2.19 from the atoms' shifts.", "A plate's most nearly longitudinal thickness vibration has a coupling k² of up to 36.1%, with the plate's normal along (x, y, z) = (−0.74, 0.39, 0.54). Along it, the static permittivity with the cell held is 9.6, and the stiffness against stretching is 85 GPa. A shear thickness vibration's k² is up to 32.6%, with the normal along (x, y, z) = (−0.59, 0.81, 0.00). Its motion is along (x, y, z) = (−0.53, −0.11, 0.84), with an e of 1.90 C/m² in size and a stiffness at zero field of 50.5 GPa. The static permittivity along that normal is 16.6.", "In a film that its substrate holds in the plane, the transverse coefficient e₃₁,f, which is the charge on its faces for a stretch in the plane, is up to 1.49 C/m² in size, with the film's normal along (x, y, z) = (0.42, 0.85, 0.32). With that normal, e₃₁,f is −1.49 C/m² for a stretch along (x, y, z) = (0.86, −0.25, −0.45), against +0.99 for one across that. Of the −1.49, +0.17 comes from the electrons with the atoms held, and −1.66 from the atoms' shifts. The harvesting figure e₃₁,f²/ε is up to 8.2 GPa, with the normal along (x, y, z) = (0.43, 0.81, 0.40), where e₃₁,f is 1.48 C/m² in size and the film's relative permittivity is 30.2.", "In size, the largest longitudinal d is 26.0 pC/N, along (x, y, z) = (−0.63, 0.55, 0.55). The largest voltage coefficient g of a plate with electrodes on its faces, which is d over the free crystal's permittivity, both along its normal, is 190 mV m/N, along (x, y, z) = (−0.73, 0.20, 0.65). The largest shear coefficient of any cut is 42.1 pC/N in size, with the field along (x, y, z) = (−0.30, 0.96, 0.00), and the shear in a plane that contains the field. The hydrostatic coefficient is too unsure to count as a result, since a small error in the forces would change it by more than a quarter.", "Those oversensitive figures came out as follows: the hydrostatic coefficient 32.5 pC/N.", "For comparison, the crystal was relaxed again and calculated wholly in PBEsol, with a U of 2.4 eV on V. Its volume there is 1.2% larger. Its gap on the k-mesh is then 0.69 eV. That gives a largest longitudinal e of 1.97 C/m² and d of 30.6 pC/N. That relaxation, and any run in PBEsol with phonons or Berry phases, count in this record's times, but not in its values.", "The remaining notes are on the crystal's structure and ground state.", "Started from a learned potential's guess instead, DFT relaxes the crystal into another form, with space group P1 and 12.17 Å³ per atom, which is 5 meV per atom lower."]}, "run_times": {"this_property": ["r²SCAN+U finite-difference Γ-point phonons with their ground state (32 atoms, 54 k-points, spin-polarised): 34 min on 16 vCPUs (AMD EPYC).", "r²SCAN+U single point with Berry-phase polarisation, 110 runs (32 atoms, spin-polarised): from 66 s (225 k-points) to 4.3 min (140 k-points) on 16 vCPUs, summing to 3.2 h.", "HSE06 single point (32 atoms, 30 k-points, spin-polarised): 33 min on 16 vCPUs (AMD EPYC).", "HSE06 DFPT permittivity and Born charges with their ground state (32 atoms, 30 k-points, further k-points of its own for the field's response, spin-polarised): 29 min on 32 vCPUs (AMD EPYC).", "PBEsol+U single point, 4 runs (32 atoms, spin-polarised): from 12 s (30 k-points) to 53 s (128 k-points) on 16 vCPUs (AMD EPYC), summing to 2.0 min.", "PBEsol+U search for the lowest filling of the orbitals (32 atoms, 8 k-points, spin-polarised, light settings): 48 s on 4 vCPUs (AMD EPYC).", "PBEsol+U relaxation (32 atoms, 54 k-points, spin-polarised, 16 steps): 1.9 min on 16 vCPUs (AMD EPYC).", "PBEsol+U single point with band energies, 3 runs (32 atoms, 112 k-points, spin-polarised): from 61 s (bands at 15 k-points) to 2.0 min (bands at 180 k-points) on 16 vCPUs (AMD EPYC), summing to 4.5 min.", "PBEsol+U DFPT Γ-point phonons, permittivity and Born charges with their ground state (32 atoms, 112 k-points, further k-points of its own for the field's response, spin-polarised): 23 min on 16 vCPUs (AMD EPYC).", "PBEsol+U single point with Berry-phase polarisation, 13 runs (32 atoms, 225 k-points, spin-polarised): 49 s to 1.7 min each on 16 vCPUs (AMD EPYC), summing to 18 min.", "Together these used 97 vCPU-hours."]}}